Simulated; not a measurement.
{"formula": "Ga3AlN4", "space_group": "Pm", "property": "Raman spectrum", "method": {"name": "harmonic modes at Γ, from force constants, Born charges and Raman tensors by perturbation theory in r²SCAN, with Placzek's formula for a powder's areas at 532 nm and 300 K, off resonance", "program": "The DFT code, with our own scripts for the modes, their symmetries and their areas", "known_error": "In our tests on 40 insulators, half of 110 measured Raman lines were met within 1.4%, and nine in ten within 7%; the line of largest area was the one that is measured strongest in 8 of 10 crystals (whose spectra we took from memory), and no efficiency was set against a measured one."}, "notes": ["Strongest means of largest area. Widths aren't calculated, and a narrow line may stand taller.", "Only a few kinds of bond are examined in naming a mode's motion, so it may also stretch others.", "The remaining notes are on the crystal's structure and ground state.", "The gap in r²SCAN is typically 20 to 30% too narrow, by our tests."], "caution": "Some of these results are doubtful; see the notes after them.", "structure": {"cell": {"a": 5.139, "b": 3.163, "c": 5.477, "beta": 90.04}, "sites": [["Ga", "1a", 0, 0, 0], ["Ga", "1a", 0.4994, 0, 0.6653], ["Ga", "1b", 0.0001, 0.5, 0.4964], ["Al", "1b", 0.4987, 0.5, 0.1642], ["N", "1a", 0.3819, 0, 0.0055], ["N", "1a", 0.879, 0, 0.6653], ["N", "1b", 0.3798, 0.5, 0.4909], ["N", "1b", 0.8675, 0.5, 0.1642]], "relaxed_in": "r²SCAN", "starting_structure": "a calculated one from the Materials Project"}, "values": {"lines_allowed_by_symmetry": 21, "strongest_line_cm-1": 557, "strongest_line_percent_of_area": 17, "strongest_line_efficiency_1e-9_per_cm_per_sr": 25, "total_efficiency_1e-9_per_cm_per_sr": 150, "lines": [{"frequency_cm-1": 144, "symmetry": "A″", "area_percent_of_strongest": 20, "kinetic_energy_and_motion": "Ga 89%"}, {"frequency_cm-1": 158, "symmetry": "A′", "area_percent_of_strongest": 19, "kinetic_energy_and_motion": "Ga 78%"}, {"frequency_cm-1": 163, "symmetry": "A″", "area_percent_of_strongest": 5, "kinetic_energy_and_motion": "Ga 77%"}, {"frequency_cm-1": 199, "symmetry": "A′", "area_percent_of_strongest": 3, "kinetic_energy_and_motion": "Ga 88%"}, {"frequency_cm-1": 252, "symmetry": "A″", "area_percent_of_strongest": 7, "kinetic_energy_and_motion": "Al 50%, Ga 30%, N 20%"}, {"frequency_cm-1": 264, "symmetry": "A′", "area_percent_of_strongest": 3, "kinetic_energy_and_motion": "Ga 84%"}, {"frequency_cm-1": 318, "symmetry": "A′", "area_percent_of_strongest": 12, "kinetic_energy_and_motion": "Ga 97%"}, {"frequency_cm-1": 404, "symmetry": "A′", "area_percent_of_strongest": 13, "kinetic_energy_and_motion": "Al 44%, Ga 38%, N 18%"}, {"frequency_cm-1": 413, "symmetry": "A′", "area_percent_of_strongest": 17, "kinetic_energy_and_motion": "Al 44%, Ga 38%, N 18%"}, {"frequency_cm-1": 557, "symmetry": "A′", "area_percent_of_strongest": 100, "kinetic_energy_and_motion": "N 80%; stretches Ga–N"}, {"frequency_cm-1": 566, "symmetry": "A″", "area_percent_of_strongest": 99, "kinetic_energy_and_motion": "N 88%; stretches Ga–N"}, {"frequency_cm-1": 567, "symmetry": "A″", "area_percent_of_strongest": 41, "kinetic_energy_and_motion": "N 85%; stretches Ga–N"}, {"frequency_cm-1": 567, "symmetry": "A′", "area_percent_of_strongest": 82, "kinetic_energy_and_motion": "N 86%; stretches Ga–N"}, {"frequency_cm-1": 588, "symmetry": "A′", "area_percent_of_strongest": 52, "kinetic_energy_and_motion": "N 83%; stretches Ga–N"}, {"frequency_cm-1": 605, "symmetry": "A″", "area_percent_of_strongest": 30, "kinetic_energy_and_motion": "N 90%; stretches Ga–N"}, {"frequency_cm-1": 630, "symmetry": "A′", "area_percent_of_strongest": 21, "kinetic_energy_and_motion": "N 71%, Al 28%; stretches Al–N"}, {"frequency_cm-1": 656, "symmetry": "A′", "area_percent_of_strongest": 22, "kinetic_energy_and_motion": "N 94%; stretches Ga–N"}, {"frequency_cm-1": 657, "symmetry": "A″", "area_percent_of_strongest": 10, "kinetic_energy_and_motion": "N 73%, Al 27%; stretches Al–N"}, {"frequency_cm-1": 699, "symmetry": "A′", "area_percent_of_strongest": 10, "kinetic_energy_and_motion": "N 91%; stretches Ga–N"}, {"frequency_cm-1": 709, "symmetry": "A′", "area_percent_of_strongest": 18, "kinetic_energy_and_motion": "N 98%; stretches Ga–N"}, {"frequency_cm-1": 716, "symmetry": "A′", "area_percent_of_strongest": 16, "kinetic_energy_and_motion": "N 95%"}], "optical_modes_by_where_symmetry_allows_them": {"Raman and infrared": "14A′ + 7A″"}, "mean_electronic_permittivity": 5.07}, "ground_state": {"method": "r²SCAN", "program": "dft", "energy_above_hull_meV_per_atom": 4, "magnetic_order": "none"}, "notes_on_the_results": {"notes": ["The line at 566 cm⁻¹ is 99% as strong as the strongest, so a small error could make them change places.", "In the vibration at 557 cm⁻¹, with the largest move of an atom taken as 0.1 Å, the first-order changes of length include −0.02 to +0.05 Å for Al–N (1.89 to 1.90 Å long) and −0.05 to +0.12 Å for Ga–N (1.94 to 1.96 Å long, and changing most at 1.95).", "With a least direct gap of only 2.89 eV in r²SCAN, the Raman strengths are rough, and in our test a gap of 1.2 eV gave ZnO the wrong strongest line. They grow fast as a gap narrows, so any error in the gap shows in them, and a laser of 2.33 eV that is near the real gap, or above it, gives other strengths, by resonance.", "Polar modes are given at their transverse frequencies, with only the Raman area that is scattered within about 15 cm⁻¹ of those. Their longitudinal and oblique waves scatter at other frequencies, up to 798 cm⁻¹, and are left out of the lines, the total and the shares.", "A separate calculation of its harmonic spectrum, by frozen waves, found no imaginary mode at its own wavevectors.", "The remaining notes are on the crystal's structure and ground state.", "An estimate puts this formula's other structure higher. It rests on a stored DFT result in the DFT code's r²SCAN."]}, "run_times": {"this_property": ["r²SCAN DFPT Γ-point phonons, permittivity and Born charges with their ground state (8 atoms, 168 k-points, further k-points of its own for the field's response): 50 s on 4 vCPUs (Intel Xeon Platinum 8488C).", "r²SCAN DFPT Raman tensors and χ⁽²⁾ with their ground state (8 atoms, 175 k-points, 360-point k-mesh for the density and further k-points of its own for the field's response): 57 s on 16 vCPUs (AMD EPYC).", "Together these used 19 vCPU-minutes."]}}